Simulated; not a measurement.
{"formula": "La8AuZn2", "space_group": "C2/m", "property": "electric field gradients and quadrupole couplings", "method": {"name": "r²SCAN", "program": "dft", "known_error": "These runs use's own PAW data, which differ from the ground state's."}, "notes": ["The gradients are for atoms at rest. Vzz is the tensor's principal value of largest size. A coupling is the size of eQVzz/h, for the isotope's tabulated quadrupole moment Q (Stone, IAEA, INDC(NDS)-0833, 2021). A site's number counts its element's sites in the structure's order.", "Spin–orbit coupling is left out, which can move the gradients at and beside Au. In our tests it moved some heavy elements' by next to nothing, and Bi's in Bi₂Se₃ by over half."], "caution": "Some of these results are doubtful; see the notes after them.", "values": {"sites": {"La1": {"Vzz_1e21_V_per_m2": -7.82, "asymmetry": 0.57, "isotope": "139La", "quadrupole_coupling_size_MHz": 39.0, "highest_NQR_line_MHz": 8.07}, "La2": {"Vzz_1e21_V_per_m2": 8.84, "asymmetry": 0.27, "isotope": "139La", "quadrupole_coupling_size_MHz": 44.0, "highest_NQR_line_MHz": 9.37}, "La3": {"Vzz_1e21_V_per_m2": -3.7, "asymmetry": 0.52, "isotope": "139La", "quadrupole_coupling_size_MHz": 18.4, "highest_NQR_line_MHz": 3.84}, "La4": {"Vzz_1e21_V_per_m2": 4.44, "asymmetry": 0.8, "isotope": "139La", "quadrupole_coupling_size_MHz": 22.1, "highest_NQR_line_MHz": 4.42}, "Au": {"Vzz_1e21_V_per_m2": -5.84, "asymmetry": 0.16, "Vzz_axis": "towards a neighbouring La", "isotope": "197Au", "quadrupole_coupling_size_MHz": 77.3, "highest_NQR_line_MHz": 38.8}, "Zn": {"Vzz_1e21_V_per_m2": -2.94, "asymmetry": 0.24, "isotope": "67Zn", "quadrupole_coupling_size_MHz": 8.68, "highest_NQR_line_MHz": 2.58}}}, "structure": {"cell": {"a": 18.828, "b": 5.353, "c": 6.956, "beta": 100.68}, "sites": [["La", "4i", 0.0891, 0, 0.4451], ["La", "4i", 0.1626, 0, 0.9533], ["La", "4i", 0.2999, 0, 0.6867], ["La", "4i", 0.4712, 0, 0.2292], ["Au", "2a", 0, 0, 0], ["Zn", "4i", 0.3053, 0, 0.2555]], "relaxed_in": "r²SCAN", "starting_structure": "a calculated one from the Alexandria database"}, "ground_state": {"method": "r²SCAN", "program": "dft", "energy_above_hull_meV_per_atom": null, "magnetic_order": "none"}, "notes_on_the_results": {"notes": ["By Löwdin's projections in the DFT code, Au's d orbitals hold 9.55 electrons, and dxy + dx²−y² − (dxz + dyz)/2 − dz² is 0.00, with z along the axis of Vzz. These counts move charge from anions to cations, so they compare only between sites with like neighbours, and to about 0.03 electron. A positive imbalance makes Vzz more positive, but uneven p orbitals, which aren't counted, often outweigh it.", "The gradient at Au is less sure than the known error says. Those of linear gold(I) were 11 to 38% too small, and those of square-planar gold(III) up to 1.9 mm/s off, most of all where the measured one is near zero.", "At La1, La2, La3, La4 and Zn, a coarser mesh of k-points may change the gradient by up to a quarter, or by 0.04 × 10²¹ V/m² where it is small.", "Where the asymmetry is near 1, Vzz's sign and axis say little.", "The remaining notes are on the crystal's structure and ground state.", "We don't give the energy above the hull, which is in doubt."]}, "run_times": {"this_property": ["r²SCAN single point with electric field gradients (11 atoms, 648 k-points): 3.7 min on 4 vCPUs (Intel Xeon).", "r²SCAN single point with electric field gradients on a coarser k-mesh as a check (11 atoms, 280 k-points): 90 s on 4 vCPUs (Intel Xeon).", "r²SCAN single point (11 atoms, 280 k-points): 28 s on 16 vCPUs (AMD EPYC).", "Together these used 28 vCPU-minutes."]}}